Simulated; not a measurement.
{"formula": "La3AgO6", "space_group": "P2/m", "property": "point defect", "of": {"defect": "Cl on O's site", "site": ["O", "4o", 0.1375, 0.2487, 0.8332]}, "method": {"name": "HSE06 supercell at one k-point, with the atoms held where r²SCAN left them after a search in PBEsol, and corrected for its size", "program": "VASP 6.6.1, with our DFT code for the band gap and the permittivities, and pydefect 0.10.1 for the correction"}, "notes": ["Only the nearest neighbours are listed, so longer bonds may be left out.", "The remaining notes are on the crystal's structure and ground state.", "In our tests on oxides and fluorides of Cu or Ag that is beyond divalent, the gap in r²SCAN was typically 45 to 65% narrower than HSE06's, which may itself be too wide."], "caution": "Some of these results are doubtful; see the notes after them.", "values": {"host_band_gap_eV": 2.47, "stable_charges": [1, 0, -1], "transition_levels": [{"charges": "+1/0", "above_valence_band_eV": 1.72, "below_conduction_band_eV": 0.75}, {"charges": "0/-1", "above_valence_band_eV": 1.98, "below_conduction_band_eV": 0.49}]}, "structure": {"cell": {"a": 3.979, "b": 5.754, "c": 6.978, "beta": 104.16}, "sites": [["Ag", "1a", 0, 0, 0], ["La", "1c", 0, 0, 0.5], ["La", "2n", 0.3854, 0.5, 0.2258], ["O", "2l", 0.5, 0.2538, 0.5], ["O", "4o", 0.1375, 0.2487, 0.8332]], "relaxed_in": "r²SCAN", "starting_structure": "a calculated one, made by putting other elements into a structure from the Materials Project or the Crystallography Open Database and relaxing it with the learned potential PET-OMat"}, "ground_state": {"method": "r²SCAN", "program": "our DFT code", "energy_above_hull_meV_per_atom": 0, "magnetic_order": "none"}, "notes_on_the_results": {"notes": ["Charges from +1 to −1 were calculated, in a supercell of 60 atoms whose images lie 10.5 Å apart. There, at one mean-value k-point, away from Γ, VASP relaxed 13 defect structures with PBEsol, and then, with r²SCAN, the best at each charge that the defect held. A relaxation stops, often at its first step in the second functional, once it is predicted to gain under 4 meV more in the first or 8 meV in the second, and that gain is counted. One that runs out of steps may have up to 50 meV left. The size correction (after Kumagai and Oba) uses a static permittivity of 15 to 22 by axis. Of three sites it is on the one that is lowest at a charge of +1, by 0.00 and 0.36 eV in PBEsol. Its other charges were started only there, and on another site its levels may differ.", "VASP then ran HSE06 on four of the defect's structures and on the perfect cell, with the atoms held. Those are the states that were stable in r²SCAN or might become so, and the hybrid hasn't tested any other charge. The valence-band top is the perfect cell's highest level, moved by r²SCAN's step from its k-point to the true top, and the gap of 2.5 eV is HSE06's by our DFT code.", "As the Fermi level rises through the gap, the defect's charge goes from +1 to 0, then −1. (+1/0) lies 1.72 eV above the valence-band top and 0.75 eV below the conduction-band bottom. (0/−1) lies 1.98 eV above the valence-band top and 0.49 eV below the conduction-band bottom.", "Counting from the valence-band top, the study from r²SCAN's energies, in the same gap, has (+1/0) at 1.66 eV; (0/−1) unsettled at 2.26 eV. That study's energy at a charge of 0 isn't plain r²SCAN's, whose self-interaction tends to spread a carrier. The trapped electron's energy is taken from its orbital, as calculated in the same structure without that carrier. Not all of that study's levels are settled.", "At a charge of +1, it has 1 Ag at 2.24 Å and 3 La at 2.81 to 3.00 Å, where O had 1 Ag at 2.00 Å and 3 La at 2.48 to 2.67 Å, and lies 0.5 Å off the site. At a charge of 0, with one unpaired electron and 57% of the atoms' spin on one Ag and one O, it has 1 Ag at 2.32 Å and 4 La at 2.78 to 3.25 Å, where O had 1 Ag at 2.00 Å and 4 La at 2.48 to 3.04 Å, and lies 0.4 Å off the site. At a charge of −1, it has 1 Ag at 2.57 Å, 4 La at 2.85 to 3.01 Å and 4 O at 2.87 to 3.13 Å, where O had 1 Ag at 2.00 Å, 4 La at 2.48 to 3.04 Å and 4 O at 2.80 to 3.23 Å, and lies 0.5 Å off the site, and one Ag atom has moved 1.2 Å off its site.", "With self-interaction taken out, the study in r²SCAN traps an electron 0.80 eV from the conduction-band bottom, at a charge of 0. Methods can differ by half an eV or more on such a carrier, even on one structure.", "In the study in r²SCAN, the last electron at a charge of −1 is bound hardly more deeply, if at all, than one that traps itself in the perfect crystal, which gains 0.42 eV with its self-interaction avoided. So it may belong or pass to the host, and that charge may not be stable. HSE06 often makes so wide a gap too narrow, by a few tenths of an eV or, in the widest, by over 2 eV, so levels may lie further from one edge or both than is given, and one just inside the true gap may be missed.", "The remaining notes are on the crystal's structure and ground state.", "The crystal's relaxation began in space group P-1 with 10 atoms in the primitive cell, and ended within 0.03 Å of the higher symmetry of space group P2/m."], "on_the_method": {"known_error": "Twenty donors' levels were 0.13 eV from measured ones on average, but the eight deeper than 0.1 eV were 0.3 off and the worst 1.2."}}, "run_times": {"this_property": ["Our DFT code, r²SCAN single point (10 atoms, 60 k-points): 18 s on 4 vCPUs (Intel Xeon).", "Our DFT code, r²SCAN single point (10 atoms, 256 k-points): 6 s on 16 vCPUs (AMD EPYC).", "Our DFT code, HSE06 single point with band energies (10 atoms, 108 k-points, bands at 4 k-points): 3.4 min on 16 vCPUs (Intel Xeon).", "Our DFT code, r²SCAN single point with band energies (10 atoms, 128 k-points, bands at 4 k-points): 22 s on 4 vCPUs (Intel Xeon).", "Our DFT code, r²SCAN DFPT Γ-point phonons, permittivity and Born charges with their ground state (10 atoms, 90 k-points, further k-points of its own for the field's response): 38 s on 16 vCPUs (AMD EPYC).", "pydefect, finite-size charge corrections, 21 runs: 2 to 4 s each on 4 vCPUs, summing to 57 s.", "Its runs, timed or not, include those on the perfect crystal, and the semilocal search for the defect's structures."]}}